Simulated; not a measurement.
{"material": "P6/mmm TiB₂(0001) on P6₃/mcm Hf₅Ge₃(0001)", "family": "joints between two conductors", "design": {"substrate": "Hf5Ge3", "film": "TiB2", "fit": 1}, "method": "One abrupt interface between two stoichiometric slabs in vacuum, at 0 K, with the film strained to the substrate. Indices are on the axes of each space group's standard setting. Each crystal was relaxed beforehand in r²SCAN+rVV10 in VASP. The learned potential PET-MAD ranked its faces and endings, and with D3 chose the arrangement, and but for magnetic metals and some other magnets set the film's thinning and inner displacements and each slab's far face, which DFT holds as they are. r²SCAN+rVV10 in our DFT code (PAW, 480 eV, dipole correction) relaxed up to 6 Å on each side of the interface, and the same atoms of each slab alone, for up to three pairs of endings. The values are those of the pair with the highest work of separation less the cost of its two cuts, which is the potential's less what the bare slabs gain in DFT.", "check_against_measurements": {"summary": "The works were compared with published values for 30 pairs. The 6 pairs of solid elements, whose values rest on estimated surface energies, were 0.27 J/m² off (root mean square), but the 24 of a metal on a carbide, nitride or boride, mostly measured as liquid drops and then raised by 28% (the median by which the solid metals' calculated surface energies exceed their liquids' measured surface tensions), were 1.3 J/m² too high on average, and their differences hardly beat predicting none (1.15 against 1.26 J/m²). The work functions of 41 faces, nearly all of elements, were 0.31 eV off, and 0.11 eV too low on average. Works between other compounds, and the distance, are unchecked. About a fifth of the library was added after this comparison: most of its magnets, ordered alloys and semimetals, every crystal of over 24 atoms, and those with Pr, Nd or a noble gas.", "properties": {"work of separation": {"bar": "missed, with an error in a change of 1.18 J/m², against a bar of 0.45 and 1.44 for predicting no change", "least_change_taken_as_resolved": "1.45 J/m²"}, "contact potential": {"bar": "missed, with an error in a change of 0.41 eV, against a bar of 0.30 and 0.82 for predicting no change", "least_change_taken_as_resolved": "0.45 eV"}}}, "warnings": ["Nothing tests how far the two crystals would react in time, or whether this interface could be grown. Other faces, endings or oxygen contents can give very different values."], "caution": "Some of these results are doubtful; see the notes after them.", "substrate": {"formula": "Hf5Ge3", "space_group": "P6_3/mcm", "lattice_lengths_A": [7.929, 7.929, 5.502], "face": "(0001)", "cells_in_the_ending": 1, "outer_planes_before_relaxing": "Hf₂, Hf₃Ge₃ at 1.4 Å, Hf₂ at 2.8 Å", "on_the_relaxed_bare_face": "each element's outermost atom lies at a depth of 0.0 Å for Hf and 1.2 Å for Ge", "bare_work_function_eV": 3.24}, "film": {"formula": "TiB2", "space_group": "P6/mmm", "lattice_lengths_A": [3.026, 3.026, 3.219], "face": "(0001)", "cells_in_the_ending": 1, "outer_planes_before_relaxing": "B₂, Ti at 1.6 Å", "on_the_relaxed_bare_face": "each element's outermost atom lies at a depth of 0.0 Å for B and 1.5 Å for Ti", "note": "The lattice lengths are the unstrained crystal's, and the bare levels the strained film's.", "bare_work_function_eV": 6.27}, "fit": "7 cells of TiB₂(0001) on 1 of Hf₅Ge₃(0001), with [1-540] along [11-20], in 54.4 Å² and 124 atoms; the film is strained by −1.0% and −1.0% in the plane and +0.3% along its normal", "values": {"work_of_separation_J_per_m2": 5.41, "shortest_distance_across_A": 2.31, "contact_potential_eV": 3.04}, "standard_errors": {}, "definitions": {"work_of_separation_J_per_m2": "The energy to part the interface into two relaxed slabs, with the film still strained.", "shortest_distance_across_A": "The shortest distance between an atom of the substrate and one of the film.", "contact_potential_eV": "The film's work function less the substrate's, on the bare faces that join."}, "search": ["the learned potential PET-MAD, with D3's dispersion, relaxed 64 placings of 6 pairs of endings, and has a work of separation of 5.04 J/m² for this one", "Hf₅Ge₃ ends, before relaxing and in one cell of its face, in Hf₂, Hf₃Ge₃ at 1.4 Å, Hf₂ at 2.8 Å", "TiB₂ ends, before relaxing and in one cell of its face, in B₂, Ti at 1.6 Å"], "other_endings": ["in the same DFT with Hf₅Ge₃ ending in Hf, Hf₃Ge₃ at 1.4 Å, Hf₂ at 2.8 Å (the cut goes through a plane of Hf₂, and leaves it partly filled, with Hf), which ranks 0.77 J/m² behind: contact potential +3.00 eV and work of separation 4.68 J/m², with a bare work function of 3.27 eV for Hf₅Ge₃ and B–Hf nearest across (its joined cell's furthest atom, of Hf, moved 0.84 Å)", "in the same DFT with Hf₅Ge₃ ending in Hf₃Ge₃, Hf₂ at 1.4 Å, Hf₃Ge₃ at 2.8 Å and TiB₂ ending in Ti, B₂ at 1.6 Å, which ranks 1.27 J/m² behind: contact potential +0.68 eV and work of separation 4.03 J/m², with a bare work function of 4.21 eV for Hf₅Ge₃, a bare work function of 4.89 eV for TiB₂ and Ti–Ge nearest across (its joined cell's furthest atom, of Hf, moved 0.27 Å)"], "bonding": "shortest distance across 2.31 Å (B–Hf, the film's atom first); contacts within 1.17 times their covalent radii and 0.7 Å of both atoms' shortest: B–Hf 51.4 per nm² at 2.31–2.84 Å", "structure": {"cell_A": [[7.929, 0.0, 0.0], [-3.964, 6.867, 0.0], [0.0, 0.0, 40.32]], "symbols": "Hf Hf Hf Ge Ge Ge Hf Hf Hf Hf Hf Ge Ge Ge Hf Hf Hf Hf Hf Ge Ge Ge Hf Hf Hf Hf Hf Ge Ge Ge Hf Hf Hf Hf Hf Ge Ge Ge Hf Hf Ti B B Ti B B Ti B B Ti B B Ti B B Ti B B Ti B B Ti B B Ti B B Ti B B Ti B B Ti B B Ti B B Ti B B Ti B B Ti B B Ti B B Ti B B Ti B B Ti B B Ti B B Ti B B Ti B B Ti B B Ti B B Ti B B Ti B B Ti B B", "substrate_atoms": 40, "positions_from_the_learned_potential_A": [[-3.01, 5.22, 7.57], [2.07, 6.86, 7.58], [0.96, 1.65, 7.57], [-1.54, 2.68, 7.46], [-0.86, 6.87, 7.45], [2.42, 4.19, 7.46], [-0.0, 4.58, 8.62], [3.97, 2.29, 8.62], [6.94, 1.72, 10.21], [-1.98, 6.87, 10.21], [2.97, 5.14, 10.21], [-2.41, 4.17, 10.16], [0.85, 6.86, 10.16], [1.56, 2.69, 10.16], [3.97, 2.29, 11.54], [0.0, 4.58, 11.54], [-2.96, 5.13, 12.94], [5.93, -0.0, 12.94], [1.0, 1.73, 12.94], [-1.54, 2.67, 12.94], [-0.88, 6.87, 12.94], [2.42, 4.19, 12.94], [-0.0, 4.58, 14.32], [3.96, 2.29, 14.32], [-0.95, 1.67, 15.64], [1.93, 0.01, 15.62], [3.0, 5.19, 15.67], [-2.41, 4.17, 15.65], [0.85, 6.87, 15.65], [1.57, 2.71, 15.67], [4.01, 2.26, 17.19], [-0.03, 4.6, 17.17], [5.23, 4.56, 19.77], [3.02, 6.69, 19.76], [1.27, 2.17, 19.49], [-1.31, 2.38, 18.37], [-1.33, 6.86, 18.34], [2.58, 4.38, 18.36], [0.27, 5.38, 19.96], [4.54, 1.56, 19.96], [1.84, 0.61, 32.87], [-3.26, 6.17, 31.28], [0.14, 0.93, 31.28], [1.84, 0.61, 29.65], [-3.25, 6.17, 28.05], [0.14, 0.93, 28.05], [1.84, 0.61, 26.44], [-3.25, 6.17, 24.84], [0.14, 0.94, 24.84], [1.84, 0.59, 23.25], [-3.24, 6.19, 21.58], [0.16, 0.98, 21.58], [-0.42, 2.57, 32.87], [6.37, 1.26, 31.28], [5.81, 2.9, 31.28], [-0.42, 2.57, 29.65], [6.37, 1.26, 28.05], [5.81, 2.9, 28.05], [-0.42, 2.57, 26.44], [6.37, 1.26, 24.84], [5.8, 2.9, 24.84], [-0.44, 2.57, 23.25], [6.38, 1.29, 21.63], [5.78, 2.91, 21.62], [2.97, 6.49, 32.87], [1.84, 5.18, 31.28], [1.28, 6.82, 31.28], [2.98, 6.49, 29.65], [1.84, 5.19, 28.05], [1.28, 6.82, 28.05], [2.98, 6.49, 26.44], [1.84, 5.19, 24.84], [1.28, 6.82, 24.84], [2.99, 6.51, 23.21], [1.88, 5.17, 21.66], [1.29, 6.82, 21.62], [5.24, 4.53, 32.87], [4.11, 3.22, 31.28], [3.54, 4.86, 31.28], [5.24, 4.53, 29.65], [4.11, 3.22, 28.05], [3.54, 4.86, 28.05], [5.24, 4.53, 26.44], [4.11, 3.22, 24.84], [3.54, 4.86, 24.84], [5.24, 4.54, 23.23], [4.08, 3.25, 21.6], [3.56, 4.88, 21.6], [4.67, 1.59, 32.87], [3.54, 0.28, 31.28], [2.97, 1.91, 31.28], [4.67, 1.59, 29.65], [3.54, 0.28, 28.05], [2.98, 1.92, 28.05], [4.68, 1.59, 26.44], [3.55, 0.28, 24.84], [2.98, 1.91, 24.84], [4.66, 1.59, 23.22], [3.51, 0.26, 21.66], [2.92, 1.91, 21.61], [0.14, 5.51, 32.87], [-0.99, 4.2, 31.28], [-1.56, 5.84, 31.28], [0.14, 5.51, 29.65], [-0.99, 4.2, 28.05], [-1.55, 5.84, 28.05], [0.14, 5.51, 26.44], [-0.99, 4.2, 24.84], [-1.55, 5.84, 24.84], [0.15, 5.49, 23.22], [-0.99, 4.17, 21.62], [-1.55, 5.81, 21.62], [2.41, 3.55, 32.87], [1.28, 2.24, 31.28], [0.71, 3.88, 31.28], [2.41, 3.55, 29.65], [1.28, 2.24, 28.05], [0.71, 3.88, 28.05], [2.41, 3.55, 26.44], [1.28, 2.24, 24.85], [0.71, 3.88, 24.84], [2.42, 3.56, 23.25], [1.28, 2.24, 21.8], [0.74, 3.82, 21.62]], "relaxed_positions_A": [[-3.01, 5.22, 7.57], [2.07, 6.86, 7.58], [0.96, 1.65, 7.57], [-1.54, 2.68, 7.46], [-0.86, 6.87, 7.45], [2.42, 4.19, 7.46], [-0.0, 4.58, 8.62], [3.97, 2.29, 8.62], [6.94, 1.72, 10.21], [-1.98, 6.87, 10.21], [2.97, 5.14, 10.21], [-2.41, 4.17, 10.16], [0.85, 6.86, 10.16], [1.56, 2.69, 10.16], [3.97, 2.29, 11.54], [0.0, 4.58, 11.54], [-2.96, 5.13, 12.94], [5.93, 0.0, 12.94], [1.0, 1.73, 12.94], [-1.54, 2.67, 12.94], [-0.88, 6.87, 12.94], [2.42, 4.19, 12.94], [0.0, 4.58, 14.32], [3.96, 2.29, 14.32], [-0.94, 1.67, 15.62], [1.91, 0.02, 15.63], [3.0, 5.22, 15.66], [-2.4, 4.19, 15.65], [0.86, 6.88, 15.64], [1.57, 2.72, 15.7], [4.04, 2.3, 17.17], [-0.05, 4.64, 17.16], [5.24, 4.53, 19.9], [3.03, 6.64, 19.84], [1.25, 2.14, 19.42], [-1.29, 2.34, 18.34], [-1.35, 6.88, 18.34], [2.56, 4.36, 18.35], [0.26, 5.38, 20.01], [4.58, 1.56, 20.01], [1.86, 0.6, 32.92], [-3.24, 6.16, 31.34], [0.16, 0.92, 31.34], [1.86, 0.6, 29.71], [-3.24, 6.16, 28.11], [0.16, 0.93, 28.11], [1.86, 0.6, 26.5], [-3.24, 6.16, 24.89], [0.16, 0.93, 24.89], [1.86, 0.6, 23.29], [-3.22, 6.17, 21.64], [0.19, 0.96, 21.6], [-0.41, 2.56, 32.92], [6.39, 1.25, 31.34], [5.82, 2.89, 31.34], [-0.41, 2.56, 29.71], [6.39, 1.25, 28.11], [5.82, 2.89, 28.11], [-0.41, 2.56, 26.5], [6.38, 1.25, 24.89], [5.82, 2.89, 24.89], [-0.41, 2.55, 23.29], [6.39, 1.27, 21.67], [5.8, 2.9, 21.67], [2.99, 6.48, 32.92], [1.86, 5.18, 31.34], [1.29, 6.81, 31.34], [2.99, 6.48, 29.71], [1.86, 5.18, 28.11], [1.29, 6.81, 28.11], [2.99, 6.48, 26.5], [1.86, 5.18, 24.89], [1.29, 6.81, 24.89], [3.01, 6.5, 23.26], [1.9, 5.17, 21.69], [1.31, 6.81, 21.66], [5.25, 4.52, 32.92], [4.12, 3.21, 31.34], [3.56, 4.85, 31.34], [5.26, 4.52, 29.71], [4.12, 3.21, 28.11], [3.56, 4.85, 28.11], [5.26, 4.52, 26.5], [4.12, 3.21, 24.89], [3.56, 4.85, 24.89], [5.26, 4.52, 23.27], [4.1, 3.24, 21.66], [3.57, 4.88, 21.66], [4.69, 1.58, 32.92], [3.55, 0.27, 31.34], [2.99, 1.91, 31.34], [4.69, 1.58, 29.71], [3.56, 0.27, 28.11], [2.99, 1.91, 28.11], [4.69, 1.58, 26.5], [3.56, 0.27, 24.89], [2.99, 1.9, 24.89], [4.68, 1.59, 23.26], [3.54, 0.25, 21.69], [2.94, 1.91, 21.64], [0.16, 5.5, 32.92], [-0.98, 4.19, 31.34], [-1.54, 5.83, 31.34], [0.16, 5.5, 29.71], [-0.97, 4.2, 28.11], [-1.54, 5.83, 28.11], [0.16, 5.5, 26.5], [-0.98, 4.2, 24.89], [-1.54, 5.83, 24.89], [0.16, 5.49, 23.27], [-0.98, 4.17, 21.66], [-1.54, 5.81, 21.68], [2.42, 3.54, 32.92], [1.29, 2.23, 31.34], [0.72, 3.87, 31.34], [2.42, 3.54, 29.71], [1.29, 2.23, 28.11], [0.73, 3.87, 28.11], [2.42, 3.54, 26.5], [1.29, 2.23, 24.89], [0.73, 3.87, 24.89], [2.42, 3.55, 23.3], [1.29, 2.23, 21.77], [0.75, 3.83, 21.65]], "largest_force_eV_per_A": 0.045}, "notes_on_the_results": {"warnings": ["The joined cell has rearranged, moving an atom of Hf in Hf₅Ge₃ by 1.8 Å, and another search could end elsewhere.", "The crystals have begun to react or mix, and the values include that. These atoms have lost at least half of their shortest bonds to their own crystal, and are bonded to the other: 1 Hf of Hf₅Ge₃ (from Ge to B)."]}, "run_times": ["structure search with the learned potential PET-MAD and D3 (124 atoms): 406 s on 16 vCPUs (AMD EPYC).", "r²SCAN+rVV10 relaxation of a slab in our DFT code, 8 runs (40 to 124 atoms): 50 to 794 s each on 16 vCPUs (AMD EPYC, Intel Xeon).", "r²SCAN+rVV10 single point of a slab in our DFT code, 8 runs (40 to 124 atoms): 73 to 608 s each on 16 vCPUs (AMD EPYC, Intel Xeon)."]}